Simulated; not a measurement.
{"formula": "MgSc5Se8", "space_group": "F-43m", "property": "relaxed structure and formation energy", "method": {"name": "r²SCAN+rVV10", "program": "dft"}, "notes": ["A learned potential took the relaxation's first steps, and DFT finished it. No distortion of lower symmetry was looked for, except any that an order of spins or orbitals brings, so the crystal may be unstable against one.", "The hull is built from a list of measured and predicted phases of these elements, in the same method. Most of those were relaxed by a learned potential and then loosely by DFT, which in a few left the potential's cell as it was.", "In our tests the cohesive energies of 22 transition metals missed by 0.4 eV per atom on average, and a compound carries its elements' errors in proportion.", "The states at the Fermi level are averaged over about 0.1 eV.", "A label such as Sc1 counts that element's sites, in the structure's order.", "The formation energy is relative to hcp Mg, hcp Sc (ferromagnetic in r²SCAN+rVV10, unlike the real metal; the moments lower that metal by about 40 meV per Sc atom) and trigonal Se.", "Our list of phases has no other structure of this formula, so none was compared."], "values": {"formation_energy_eV_per_atom": -1.829, "energy_above_hull_meV_per_atom": 78, "cohesive_energy_eV_per_atom": 5.01, "band_gap_eV": 0.0, "states_at_fermi_level_per_eV_per_atom": 0.41, "unenhanced_sommerfeld_coefficient_mJ_per_K2_per_mol_of_atoms": 0.97, "density_g_per_cm3": 4.21, "volume_Å3_per_atom": 24.84, "magnetic_order": "none", "dimensions_of_bonding": 3, "is_polar": false, "nearest_neighbours_Å": {"Mg–Se": 2.55, "Sc–Se": 2.56}, "neighbours": {"Mg": "4 Se at 2.55 Å [MgSe₄ tetrahedron]", "Sc1": "4 Se at 2.56 Å [ScSe₄ tetrahedron]", "Sc2": "6 Se (3 at 2.69 and 3 at 2.74 Å) [ScSe₆ octahedron, angles 85 to 93°]", "Se1": "4 Sc (1 at 2.56 and 3 at 2.74 Å)", "Se2": "1 Mg at 2.55 Å and 3 Sc at 2.69 Å"}, "shortest_distances_of_other_pairs_Å": {"Sc–Sc": 3.87}, "lowest_mixture_of_other_formulas": [{"formula": "Sc3Se4", "space_group": "C2/m", "share_of_atoms": 0.5, "formation_energy_eV_per_atom": -1.98, "structure_is_by_analogy": true}, {"formula": "Sc2Se3", "space_group": "Fddd", "share_of_atoms": 0.357, "formation_energy_eV_per_atom": -1.976, "structure_is_from": "the Materials Project"}, {"formula": "MgSe", "space_group": "Fm-3m", "share_of_atoms": 0.143, "formation_energy_eV_per_atom": -1.473, "structure_is_from": "the Materials Project"}], "energy_above_that_mixture_meV_per_atom": 78}, "structure": {"cell": {"a": 11.162}, "sites": [["Mg", "4a", 0, 0, 0], ["Sc", "4c", 0.25, 0.25, 0.25], ["Sc", "16e", 0.6275, 0.6275, 0.6275], ["Se", "16e", 0.3826, 0.3826, 0.3826], ["Se", "16e", 0.8683, 0.8683, 0.8683]], "relaxed_in": "r²SCAN+rVV10", "before_relaxation": {"source": "a calculated one from the Alexandria database", "space_group": "F-43m", "cell": {"a": 11.256}, "sites": [["Mg", "4a", 0, 0, 0], ["Sc", "4c", 0.25, 0.25, 0.25], ["Sc", "16e", 0.6277, 0.6277, 0.6277], ["Se", "16e", 0.3827, 0.3827, 0.3827], ["Se", "16e", 0.8681, 0.8681, 0.8681]]}}, "notes_on_the_results": {"notes": ["Through its 4 Se, Mg shares corners with 12 Sc. Through its 4 Se, Sc1 shares corners with 12 Sc (Sc–Se–Sc 122°). Through its 6 Se, Sc2 shares edges with 6 Sc, and corners with 3 Mg and 3 Sc (Sc–Se–Sc 122°).", "No lower state came from starting with parallel spins.", "Its Fermi level lies about 0.4 eV above a gap of about 1.9 eV, with 1 electron between them for every 14 atoms."], "on_the_method": {"known_error": "On compounds with a large volume per atom in our tests, it missed measured formation enthalpies by 0.06 eV per atom and volumes by 1.7% on average. Its competing phases and elements may have used any of our builds. Put on one zero, their energies agreed within 0.13 meV per atom in nine of ten, but about one magnetic run in fifty ended in another state."}}, "run_times": {"relaxation_and_ground_state": ["The learned potential PET-MAD, first guess at the structure, which DFT may not use (14 atoms): 12 s on 4 vCPUs (AMD EPYC).", "r²SCAN+rVV10 single point, 5 runs (14 atoms): from 12 s (5×5×5 k-mesh, light settings) to 23 s (7×7×7 k-mesh) on 4 vCPUs (AMD EPYC), summing to 85 s.", "r²SCAN+rVV10 relaxation (14 atoms, 5×5×5 k-mesh, 5 steps): 12 s on 16 vCPUs (AMD EPYC).", "r²SCAN+rVV10 single point with band energies (14 atoms, 5×5×5 k-mesh, bands at 47 k-points): 12 s on 16 vCPUs (AMD EPYC).", "Together these used 13 vCPU-minutes."]}}